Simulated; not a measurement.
{"formula": "Rh2MnIn", "space_group": "P4/mmm", "property": "electric field gradients and quadrupole couplings", "method": {"name": "r²SCAN", "program": "our DFT code", "known_error": "In our tests on 74 crystals, none a known magnet or with a U, 83 quadrupole couplings lay typically 10% from the measured ones, but small ones can be far off, and in four salts with nearly degenerate d orbitals Fe's Mössbauer splittings were mostly 1.6 to 3 times too large."}, "notes": ["The gradients are for atoms at rest. Vzz is the tensor's principal value of largest size. A coupling is the size of eQVzz/h, for the isotope's tabulated quadrupole moment Q (Stone, IAEA, INDC(NDS)-0833, 2021).", "Spin–orbit coupling is left out, which can move the gradients at and beside In. In our tests it moved some heavy elements' by next to nothing, and Bi's in Bi₂Se₃ by over half.", "The gradients are those of the magnetic state, whose order, uneven filling of the orbitals or slight distortion can give a site a gradient or an asymmetry that the structure's symmetry forbids. Where it makes a site's atoms differ, the largest is given. An NQR line leaves out the hyperfine field of that order, which would split it.", "The remaining notes are on the crystal's structure and ground state.", "r²SCAN can give a metal moments that are too large, or that the real one lacks, and can choose the wrong order."], "caution": "Some of these results are doubtful; see the notes after them.", "structure": {"cell": {"a": 4.402, "c": 3.163}, "sites": [["Rh", "2e", 0, 0.5, 0.5], ["Mn", "1a", 0, 0, 0], ["In", "1c", 0.5, 0.5, 0]], "relaxed_in": "r²SCAN", "starting_structure": "a calculated one from the Open Quantum Materials Database"}, "values": {"sites": {"Rh": {"Vzz_1e21_V_per_m2": 1.18, "asymmetry": 0.57}, "Mn": {"Vzz_1e21_V_per_m2": -0.88, "asymmetry": 0.0, "isotope": "55Mn", "quadrupole_coupling_size_MHz": 7.02, "highest_NQR_line_MHz": 2.11}, "In": {"Vzz_1e21_V_per_m2": 3.38, "asymmetry": 0.0, "Vzz_axis": "along c", "isotope": "115In", "quadrupole_coupling_size_MHz": 63.1, "highest_NQR_line_MHz": 10.5}}}, "ground_state": {"method": "r²SCAN", "program": "our DFT code", "energy_above_hull_meV_per_atom": 24, "magnetic_order": "ferromagnetic"}, "repeats": [{"of": "a calculation of field gradients", "report": ["Electric field gradients at In, by VASP in r²SCAN, for the crystal at rest. Vzz is the tensor's principal value of largest size, in 10²¹ V/m², and η its asymmetry. C_Q is the size of eQVzz/h, for ¹¹⁵In, which has spin 9/2 and Q = +772 mb. Every atom is held where it was in our DFT code's calculation of the field gradients.", "In: Vzz = +2.89 along c and η = 0, so ¹¹⁵In has C_Q = 53.9 MHz and its highest NQR line at 8.98 MHz.", "Vzz at other sites: Rh +1.14, Mn −0.91.", "Spin–orbit coupling is left out, which can move the gradients at and beside In.", "In our tests in r²SCAN, gradients of over 10²¹ V/m² differed between the two codes by 2.5% in the median, and by 14% or more at one site in ten.", "The number of sites follows from the structure, which the repeat holds, so it isn't checked."]}], "notes_on_the_results": {"notes": ["By Löwdin's projections, In's p orbital along the axis of Vzz holds 0.70 electrons, and the two across it 0.83 each on average. These counts move charge from anions to cations, so they compare only between sites with like neighbours, and to about 0.03 electron. In our tests an imbalance of under 0.2 electron followed the gradient poorly.", "At Rh and Mn, a coarser mesh of k-points may change the gradient by up to a quarter, or by 0.04 × 10²¹ V/m² where it is small.", "The remaining notes are on the crystal's structure and ground state.", "The crystal lies 24 meV per atom above another structure of this formula, one from the Materials Project in space group Fm-3m."]}, "run_times": {"this_property": ["Our DFT code, r²SCAN single point with electric field gradients, 2 runs (4 atoms, spin-polarised): 29 s (6,084 k-points) and 69 s (16,200 k-points) on 16 vCPUs (Intel Xeon).", "Our DFT code, r²SCAN single point (4 atoms, 3,456 k-points, spin-polarised): 83 s on 4 vCPUs (Intel Xeon).", "Together these used 32 vCPU-minutes."]}}